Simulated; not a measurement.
{"formula": "MgNi4Al3", "space_group": "R-3m", "property": "electric field gradients and quadrupole couplings", "method": {"name": "r²SCAN", "program": "our DFT code", "known_error": "In our tests on 74 crystals, 83 quadrupole couplings of various elements lay typically 10% from the measured ones, and within 25% four times in five, though small ones can be far off."}, "notes": ["The gradients are for atoms at rest. Vzz is the tensor's principal value of largest size. A coupling is the size of eQVzz/h, for the isotope's tabulated quadrupole moment Q (Stone, IAEA, INDC(NDS)-0833, 2021). A site's number counts its element's sites in the structure's order."], "caution": "Some of these results are doubtful; see the notes after them.", "values": {"sites": {"Mg": {"Vzz_1e21_V_per_m2": -0.05, "asymmetry": 0.0, "isotope": "25Mg", "quadrupole_coupling_size_MHz": 0.232, "highest_NQR_line_MHz": 0.07}, "Ni1": {"Vzz_1e21_V_per_m2": 0.07, "asymmetry": 0.0, "isotope": "61Ni", "quadrupole_coupling_size_MHz": 0.277, "highest_NQR_line_MHz": 0.139}, "Ni2": {"Vzz_1e21_V_per_m2": -0.13, "asymmetry": 0.0, "isotope": "61Ni", "quadrupole_coupling_size_MHz": 0.514, "highest_NQR_line_MHz": 0.257}, "Al1": {"Vzz_1e21_V_per_m2": -0.23, "asymmetry": 0.0, "Vzz_axis": "along c (towards a neighbouring Ni)", "isotope": "27Al", "quadrupole_coupling_size_MHz": 0.824, "highest_NQR_line_MHz": 0.247}, "Al2": {"Vzz_1e21_V_per_m2": 0.12, "asymmetry": 0.0, "Vzz_axis": "along c (towards a neighbouring Ni)", "isotope": "27Al", "quadrupole_coupling_size_MHz": 0.409, "highest_NQR_line_MHz": 0.123}}}, "structure": {"cell": {"a": 4.092, "c": 20.101}, "sites": [["Mg", "3a", 0, 0, 0], ["Ni", "6c", 0, 0, 0.1278], ["Ni", "6c", 0, 0, 0.3788], ["Al", "3b", 0, 0, 0.5], ["Al", "6c", 0, 0, 0.2503]], "relaxed_in": "r²SCAN", "starting_structure": "a calculated one from the Alexandria database"}, "ground_state": {"method": "r²SCAN", "program": "our DFT code", "energy_above_hull_meV_per_atom": 12, "magnetic_order": "none"}, "notes_on_the_results": {"notes": ["By Löwdin's projections, Al1's p orbital along the axis of Vzz holds 0.84 electrons, and the two across it 0.84 each on average; Al2's p orbital along the axis of Vzz holds 0.92 electrons, and the two across it 0.91 each on average. These counts move charge from anions to cations, so they compare only between sites with like neighbours, and to about 0.03 electron. In our tests an imbalance of under 0.2 electron followed the gradient poorly.", "The gradient at Ni1 and Ni2 is less sure than the known error says. In our repeats of gradients over 0.3 × 10²¹ V/m² that passed our other checks, our DFT code's and VASP's sizes differed by over a quarter at 17 of 48 sites of Ni and 12 of 44 of Ir, against 4% of all others.", "At Mg, Ni1 and Ni2, a coarser mesh of k-points may change the gradient by up to a quarter, or by 0.04 × 10²¹ V/m² where it is small.", "The remaining notes are on the crystal's structure and ground state.", "Another structure of this formula, one built by analogy with a form of Ni₄GaAl₃, in space group P4/mmm, lies 9 meV per atom below the crystal."]}, "run_times": {"this_property": ["Our DFT code, r²SCAN single point with electric field gradients (8 atoms, 4,000 k-points): 13 s on 16 vCPUs (AMD EPYC).", "Our DFT code, r²SCAN single point with electric field gradients (8 atoms, 2,048 k-points): 26 s on 4 vCPUs (AMD EPYC).", "Our DFT code, r²SCAN single point (8 atoms, 864 k-points): 16 s on 4 vCPUs (AMD EPYC).", "Together these used 6.3 vCPU-minutes."]}}